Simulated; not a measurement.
{"formula": "CsSnI3", "space_group": "Pnma", "property": "relaxed structure and ground state", "method": {"name": "BLYP", "program": "dft", "in_general": "The crystal is relaxed with density functional theory in a plane-wave PAW code, using BLYP, a GGA functional, with spin. DFT starts from a learned potential's guess (PET-MAD or PET-OMat) where that lies near the starting structure, and from the starting structure too where the guess goes far. A few collinear magnetic orders are tried wherever a moment survives, and the relaxation keeps the starting symmetry unless such an order lowers it. All this is at 0 K, for perfectly ordered crystals, without zero-point energy, spin–orbit coupling, a Hubbard U or long-range dispersion forces.", "caveats": ["Spin–orbit coupling, which is left out, may narrow this gap. In our tests on 207 iodides, pooled over methods from PBE and r²SCAN to hybrids and G₀W₀, it took 0.2 eV off the gap in the median, and up to 0.5.", "Two forms have this group. This is the black perovskite, and the yellow form is calculated apart."]}, "values": {"volume_Å3_per_atom": 52.88, "density_g_per_cm3": 3.97, "formation_energy_eV_per_atom": -0.994, "band_gap_eV": 1.22, "least_direct_gap_eV": 1.22, "magnetic_order": "none"}, "structure": {"cell": {"a": 9.205, "b": 12.824, "c": 8.958}, "sites": [["Cs", "4c", 0.059, 0.25, 0.5166], ["Sn", "4a", 0, 0, 0], ["I", "4c", -0.0108, 0.25, 0.0719], ["I", "8d", 0.2089, 0.5366, 0.293]], "relaxed_in": "BLYP", "starting_structure": "a calculated one from the Materials Project", "before_relaxation": {"space_group": "Pnma", "cell": {"a": 8.678, "b": 12.624, "c": 8.73}, "sites": [["Cs", "4c", 0.005, 0.25, 0.4906], ["Sn", "4a", 0, 0, 0], ["I", "4c", 0.0004, 0.25, 0.0198], ["I", "8d", 0.2024, 0.5083, 0.2972]]}}, "notes_on_the_results": {"notes": ["Relaxed CsSnI₃: space group Pnma, 20 atoms in the primitive cell, 52.88 Å³ per atom, 3.97 g/cm³", "Neighbours: Cs has 8 I at 4.03 to 4.41 Å [1 more I at 5.02 Å]. Sn has 6 I (2 at 3.27 and 4 at 3.29 Å) [SnI₆ octahedron]. I1 has 2 Sn at 3.27 Å (157° apart) and 2 Cs at 4.03 and 4.04 Å. I2 has 2 Sn at 3.29 Å (155° apart) and 3 Cs (1 at 4.06, 1 at 4.26 and 1 at 4.41 Å).", "DFT ends in this structure both from the starting structure and from a learned potential's guess.", "Formation energy: −0.994 eV per atom, from bcc Cs (space group Im-3m), grey Sn (space group Fd-3m) and solid I₂ (space group Cmce).", "Magnetism: no moments survive from a start with parallel spins.", "Band gap (BLYP): 1.22 eV, direct, at Γ. Spin–orbit coupling, which is left out, may narrow this gap. In our tests on 207 iodides, pooled over methods from PBE and r²SCAN to hybrids and G₀W₀, it took 0.2 eV off the gap in the median, and up to 0.5."]}, "run_times": {"this_calculation": ["BLYP single point, 2 runs (20 atoms, 18 k-points, spin-polarised): 2.4 to 2.5 min each on 4 vCPUs (Intel Xeon).", "BLYP relaxation, 3 runs (20 atoms): from 16 s (18 k-points, 6 steps) to 19 s (36 k-points, 2 steps) on 16 vCPUs, summing to 52 s.", "BLYP relaxation (20 atoms, 8 k-points, 3 steps): 76 s on 4 vCPUs (Intel Xeon).", "BLYP single point with band energies (20 atoms, 8 k-points, bands at 47 k-points): 21 s on 16 vCPUs (AMD EPYC).", "BLYP single point with band energies (20 atoms, 8 k-points, bands at 4 k-points): 13 s on 4 vCPUs (AMD EPYC).", "Together these used 45 vCPU-minutes."]}}